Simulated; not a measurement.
{"formula": "BaSnO3", "space_group": "Pm-3m", "property": "an insulator's quasiparticle gap, with spin–orbit coupling", "method": {"name": "G₀W₀ with spin–orbit coupling, starting from the crystal as relaxed in r²SCAN", "program": "dft", "run_in": "G₀W₀ with spin–orbit coupling", "as_run": ["G₀W₀ from r²SCAN, by the DFT code, on the structure that r²SCAN relaxed in the DFT code, with the screening's full dependence on frequency and without phonons. Each band edge is then moved as spin–orbit coupling moves it in r²SCAN."], "by_quantity": ["band gap, least direct gap: G₀W₀ from r²SCAN, plus r²SCAN's shift by spin–orbit coupling"], "in_general": "One step of many-body perturbation theory corrects the band edges, usually r²SCAN's. With elements beyond Ni, each then moves as spin–orbit coupling moves it in r²SCAN. Excitons and phonons are left out. On 23 heavy-atom crystals it missed measured gaps by 0.2 eV on average and 0.9 at worst, mostly too wide. Beyond those, CsF's was 0.8 too narrow. Copper's filled d levels make gaps about 1 eV too narrow, probably partly because our basis is incomplete. The DFT code calculates the quasiparticle levels, and r²SCAN's with and without the coupling. Our own scripts extrapolate the first in plane waves and k-points, interpolate them onto the crystal's denser bands, and add the coupling's effect.", "caveats": ["No parameter was fitted to measurement, but r²SCAN is G₀W₀'s usual start here because it came nearest to measured gaps in tests, which may have included this crystal."]}, "notes": ["G₀W₀ from r²SCAN, by the DFT code, on the structure that r²SCAN relaxed in the DFT code, with the screening's full dependence on frequency and without phonons. Each band edge is then moved as spin–orbit coupling moves it in r²SCAN."], "values": {"band_gap_by_G₀W₀_plus_r²SCAN's_shift_by_spin–orbit_coupling_in_eV": 2.97, "least_direct_gap_by_G₀W₀_plus_r²SCAN's_shift_by_spin–orbit_coupling_in_eV": 3.38, "excess_of_the_least_direct_gap_over_the_band_gap_by_G₀W₀_plus_r²SCAN's_shift_by_spin–orbit_coupling_in_eV": 0.41}, "structure": {"cell": {"a": 4.131}, "sites": [["Ba", "1a", 0, 0, 0], ["Sn", "1b", 0.5, 0.5, 0.5], ["O", "3c", 0, 0.5, 0.5]], "relaxed_in": "r²SCAN", "starting_structure": "a measured one from the Crystallography Open Database"}, "notes_on_the_results": {"notes": ["Band gap in G₀W₀, with spin–orbit coupling: 2.97 eV, indirect, from R to Γ. The least direct gap is 3.38 eV, at Γ. Without the coupling the band gap is 2.97 eV. The steps and the error that follow are of that gap.", "In r²SCAN, G₀W₀'s two edge states lie 1.56 eV apart. With bare exact exchange in place of r²SCAN's exchange and correlation they would lie 10.9 eV apart, so screening takes back 7.9 eV. The quasiparticles' weights Z are 0.77 at the top and 0.84 at the bottom.", "Convergence: 128 k-points, with the screening and the empty bands cut off at 100 eV, give an unconverged 2.57 eV. Extrapolating the mesh, from 32 and 128 points, changes that by +0.03 eV. Extrapolating the basis, by runs with harder PAW files and cutoffs of up to 400 eV on a coarser mesh, and by a remainder that is fitted to higher cutoffs in small cells, changes it by +0.37 eV. The numerical error is about ±0.07 eV, mostly from the basis."], "on_the_method": {"caveats": ["The numerical error is about ±0.07 eV, mostly from the basis."], "uncertainty_of_the_calculation": {"band gap": "0.07 eV"}}}, "run_times": {"this_calculation": ["G₀W₀@r²SCAN quasiparticle energies with their ground state, 6 runs (5 atoms): from 12 s (2×2×2 k-mesh, 181 bands, 100 eV screening cutoff) to 10 min (2×2×2 k-mesh, 1,306 bands, 400 eV screening cutoff) on 4 vCPUs (Intel Xeon), summing to 17 min.", "r²SCAN single point with band energies (5 atoms, 128 k-points, bands at 10 k-points): 2 s on 4 vCPUs (Intel Xeon).", "r²SCAN+SOC single point with band energies (5 atoms, 128 k-points, with a search for the band edges over many further k-points): 32 s on 4 vCPUs (Intel Xeon).", "Together these used 70 vCPU-minutes."]}}